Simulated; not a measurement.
{"property": "formation energy and charge levels of a defect in a 2D semiconductor or insulator", "host": "monolayer WSSe (Janus 2H)", "formula": "WSSe", "defect": "O on a site of S", "symbol": "O_S", "series": ["Atoms on a site of S, in monolayer WSSe, with what is put in changing", "Monolayers with O on the site of an anion, with the host changing"], "method": "Plane-wave PAW DFT in our DFT code, on a free-standing monolayer that repeats only in its plane, with no symmetry and no vibrations. r²SCAN+rVV10 made 60 rough relaxations in a cell of 48 sites at one k-point, from different sites, remade bonds, random moves and net spins, and from the lowest neutral shapes among 120 relaxations in the learned potential PET-MAD and in another. r²SCAN+rVV10 relaxed the lowest few at each charge in the main cell of 108 sites at Γ, and HSE06, which has no dispersion here, relaxed the lowest few of those, and each charge's shape at the next. r²SCAN+rVV10 also tried HSE06's lowest. rev-vdW-DF2 relaxed only r²SCAN+rVV10's lowest, or failing that HSE06's. Each of these three functionals has its own lattice, which is held. Forces were brought under 0.025 eV/Å. The charges from −2 to +2 were tried. The screened hybrid is a single point on HSE06's structure. It is r²SCAN with a share of exact exchange that follows the sheet's calculated screening, from 7% at short range to 100% at long range. Spin–orbit coupling is only in the values that name it, which are single points with any moment along the normal. Each listed charge's lowest state in the main cell was tested by our DFT code's search for lower electronic states. A charged cell is corrected to a lone defect by our own form of the dielectric-slab correction (after Komsa and others, Phys. Rev. X 4, 031044), with r²SCAN+rVV10's static polarisabilities and the far atoms' potentials.", "lab_check_and_known_error": "This kind missed its lab check for levels, sites and ionisation energies, and passed it for the type of doping. The levels were measured by tunnelling in Mo and W dichalcogenides on substrates, while these sheets are free, and are themselves uncertain by 0.1 to 0.35 eV. With spin–orbit shifts added, HSE06's one-electron levels missed 21 measured depths by 0.30 eV on average (14% of the gap, against a mark of 10%), mostly by being shallower, and ordered 87% of clearly different pairs rightly. Its charge transition levels missed 12 by 0.29 eV (15%), the screened hybrid's by 0.27 (14%), and both ordered only 55% rightly. HSE06 had the measured type of doping in 24 of 26 cases, and the site, shape or spin in 10 of 14, some of them measured on thicker crystals, and two hosts' ionisation energies missed by 3% on average. Before doubtful measurements were set aside those were 25 of 29, 10 of 15 and, for three hosts, 6%. No formation energy was checked against a measurement. In r²SCAN+rVV10, and mostly in Mo and W dichalcogenides, a cell about twice as large moved formation energies and levels by 0.02 eV on average (under 1% of the mean energy or gap), though a shallow carrier's can move by 0.2. In that functional VASP repeated 49 formation energies to 0.02 eV on average (0.7% of their mean size), and 99 levels to under 0.01 eV (0.3% of the gap). In 59 cases from across this kind, a search with three times the starts found an HSE06 state that was over 0.1 eV lower (4% of a typical gap) at 10 of 195 charges, by up to 0.85 eV, though at none in a Mo or W dichalcogenide.", "definitions": "A defect counts as named while its guests stay near their sites and no other atom leaves its own by most of a bond. Other defects of the same atoms, such as swaps, weren't searched in full. Charge transition levels are thermodynamic, between the lowest shapes and spins found at each charge, and include the weakly screened energy of charging a sheet in vacuum. Of the band gaps, only the screened hybrid's and G₀W₀'s have that energy too, so a level just beyond another method's edge (a negative depth) can be inside a free sheet's gap. The screened hybrid's depths can be a few tenths of an eV too large, as its gap is mostly wider than G₀W₀'s and lacks spin–orbit coupling. A substrate or a dielectric would narrow the gap, and make donors and acceptors shallower. A carrier spreads over the cell if its mean weight on the outer half of the atoms is over 60% of that on all. A charge that is only such a carrier isn't counted, and a method that doesn't hold a charge has no value for its levels. A defect that is positive at mid-gap acts as a donor, and one that is negative as an acceptor, while a neutral one may still be a deep trap. There two charges are given where a level lies within 0.1 eV, and a neutral defect's spread carrier counts as given up. The screening length is 2π times the in-plane polarisability. One-electron levels are Kohn–Sham eigenvalues above that method's valence band, aligned by the far atoms with no charge correction. They're among the ten bands on either side of the last filled one, less those that spread over the cell. Without spin or spin–orbit coupling each holds two electrons. HSE06's solid reservoirs have r²SCAN+rVV10's cells, which are scaled to its own minimum unless they hold layers, chains or molecules. In a limit that is rich in one of the host's elements, the monolayer sets the other's, and no further compound is considered. A method in which the monolayer is unstable against its elements has no such limits. Heights count from the bent sheet, and nearest atoms are in Å from the defect's middle, with z along the normal. Moments are Hirshfeld's. A small v is a vacancy.", "notes": ["At the charge +2, r²SCAN+rVV10 didn't hold a further hole at the defect.", "At the charge +1, HSE06 didn't hold a further hole at the defect.", "At the charge -1, r²SCAN+rVV10 didn't hold a further electron at the defect.", "At the charge -2, r²SCAN+rVV10 didn't hold a further electron at the defect."], "host_values": {"vacuum": "Energies count from the mean of the two faces' vacuum levels. In HSE06 that of the S face, at positive z, lies 0.74 eV above the Se face's.", "lattice_constants_Å": {"HSE06": [3.222], "r²SCAN+rVV10": [3.234], "rev-vdW-DF2": [3.238]}, "bonds_in_HSE06_Å": {"W–S": [2.41], "W–Se": [2.52]}, "band_gap_eV": {"HSE06": 2.24, "screened hybrid": 2.76, "r²SCAN+rVV10": 1.85, "rev-vdW-DF2": 1.74, "r²SCAN+rVV10 with spin–orbit coupling": 1.58, "G₀W₀ from r²SCAN, on HSE06's structure": 2.54}, "valence_band_from_the_vacuum_eV": {"HSE06": -5.82, "screened hybrid": -6.12, "r²SCAN+rVV10": -5.67, "rev-vdW-DF2": -5.64, "r²SCAN+rVV10 with spin–orbit coupling": -5.43}, "static_screening_length_in_r²SCAN+rVV10_Å": 41.2, "formation_energy_eV_per_formula_unit": {"HSE06": -2.31, "r²SCAN+rVV10": -2.05, "rev-vdW-DF2": -1.95}}, "formation_energy_when_neutral_eV": {"from O₂ gas and α-S": {"HSE06": -0.92, "r²SCAN+rVV10": -1.24, "rev-vdW-DF2": -1.27}}, "charge_with_the_Fermi_level_at_mid_gap": {"HSE06": "0", "screened hybrid": "0", "r²SCAN+rVV10": "0", "rev-vdW-DF2": "0"}, "charges_stable_within_the_gap": {"HSE06": [0], "screened hybrid": [0]}, "charge_transition_levels": [], "agreement_of_the_methods": "HSE06, r²SCAN+rVV10 and rev-vdW-DF2 agree on the sign of the formation energy from the elements, and span 0.35 eV, or 28% of the largest. HSE06, screened hybrid, r²SCAN+rVV10 and rev-vdW-DF2 agree on its charge at mid-gap.", "states": [{"charge": 0, "method": "HSE06", "net_spin_μB": 0, "structure": "One O lies 0.53 Å inwards from a site of S, with 3 W at 2.06 Å.", "Bader_charges_e": ["O -1.15"], "one_electron_levels_in_the_gap_eV": {"HSE06": [], "r²SCAN+rVV10 with spin–orbit coupling": []}, "nearest_atoms": ["O 0.00 0.00 1.02", "W 1.54 0.89 -0.02", "W 0.00 -1.78 -0.02", "W -1.54 0.89 -0.02", "Se 0.00 0.00 -1.81", "S 1.57 -2.73 1.55", "S -1.58 2.72 1.55", "S 3.14 0.01 1.55", "S 1.58 2.72 1.55", "S -3.15 0.01 1.55", "S -1.57 -2.73 1.55", "W 3.20 -1.85 0.04", "W 0.00 3.70 0.03", "W -3.20 -1.85 0.03"]}], "run_times": ["r²SCAN+rVV10 single point in our DFT code (48 atoms): 16 s on 4 vCPUs (AMD EPYC).", "r²SCAN+rVV10 rough relaxations of the search, up to eight in turn, in our DFT code, 15 runs (48 atoms): 66 to 2,558 s each on 4 vCPUs (AMD EPYC, Intel Xeon).", "relaxations with a learned potential, and not DFT (48 atoms): 9 s on one shared H100.", "relaxations with the learned potential PET-MAD, and not DFT (48 atoms): 117 s on 16 vCPUs (AMD EPYC).", "r²SCAN+rVV10 single point in our DFT code, 3 runs (108 atoms): 38 to 44 s each on 16 vCPUs (AMD EPYC).", "r²SCAN+rVV10 relaxation in our DFT code, 7 runs (108 atoms): 76 to 290 s each on 16 vCPUs (AMD EPYC, Intel Xeon).", "HSE06 single point in our DFT code (108 atoms): 11 s on one H200.", "HSE06 relaxation in our DFT code (108 atoms): 22 s on one H200.", "HSE06 relaxation in our DFT code (108 atoms): 26 s on one H100.", "HSE06 search for a lower electronic state in our DFT code (108 atoms): 50 s on one H200.", "r²SCAN+rVV10 search for a lower electronic state in our DFT code (108 atoms): 513 s on 16 vCPUs (AMD EPYC).", "screened hybrid single point in our DFT code (108 atoms): 29 s on one H200.", "screened hybrid single point with a search for a lower electronic state in our DFT code (108 atoms): 44 s on one H200.", "rev-vdW-DF2 single point in our DFT code (108 atoms): 94 s on 16 vCPUs (Intel Xeon).", "rev-vdW-DF2 relaxation with a search for a lower electronic state in our DFT code (108 atoms): 157 s on 16 vCPUs (Intel Xeon).", "r²SCAN+rVV10 spin–orbit single point in our DFT code (108 atoms): 13 s on one H200.", "r²SCAN+rVV10 spin–orbit single point with a search for a lower electronic state in our DFT code (108 atoms): 20 s on one H200."]}